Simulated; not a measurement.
{"formula": "Ba2CaPd3O6", "space_group": "Fmmm", "property": "point defect", "of": {"defect": "N on O's site", "site": ["O", "16m", 0, 0.1175, 0.1947]}, "method": {"name": "DD-RSH-CAM supercell at one k-point, with the atoms held where r²SCAN left them after a search in PBEsol, and corrected for its size", "program": "VASP 6.6.1, with our DFT code for the band gap and the permittivities, and pydefect 0.10.1 for the correction", "known_error": "Four deep acceptors' levels were 0.4 to 1.2 eV deeper than measured."}, "notes": ["Charges from +1 to −1 were calculated, in a supercell of 96 atoms whose images lie 11.5 Å apart. There, at one mean-value k-point, away from Γ, VASP relaxed nine defect structures with PBEsol, and then, with r²SCAN, the best at each charge that the defect held. A relaxation stops, often at its first step in the second functional, once it is predicted to gain under 4 meV more in the first or 8 meV in the second, and that gain is counted. One that runs out of steps may have up to 50 meV left. The size correction (after Kumagai and Oba) uses a static permittivity of 12 to 67 by axis. Of two sites it is on the one that is lowest at a charge of −1, by 0.10 eV in PBEsol. Its other charges were started only there, and on another site its levels may differ.", "VASP then ran DD-RSH-CAM on four of the defect's structures and on the perfect cell, with the atoms held. Those are the states that were stable in r²SCAN or might become so, and the hybrid hasn't tested any other charge. The valence-band top is the perfect cell's highest level, moved by r²SCAN's step from its k-point to the true top, and the gap of 4.1 eV is DD-RSH-CAM's by our DFT code. DD-RSH-CAM's share of exact exchange falls from 100% at short range to 19% at long range, which is the inverse of the crystal's electronic permittivity, and is half way between at 0.3 Å. Where a band edge is made of d levels whose shell isn't full, DD-RSH-CAM's gap can be far too wide: by 1 to 3 eV in the monoxides from MnO to NiO (Liu et al., 2020, J. Phys.: Condens. Matter 32, 015502). In our tests it is 0.7 eV too wide in TiO₂, whose shell is empty, and in LiCoO₂, whose cobalt has no moment, it is 6.5 eV where HSE06 gives 4.2.", "Only the nearest neighbours are listed, so longer bonds may be left out.", "The remaining notes are on the crystal's structure and ground state.", "In our tests on compounds of Rh, Ir, Pd, Pt or Au with oxygen or a halogen, the gap in r²SCAN was typically 30 to 50% narrower than HSE06's, which may itself be too wide."], "caution": "Some of these results are doubtful; see the notes after them.", "values": {"host_band_gap_eV": 4.09, "stable_charges": [0, -1], "transition_levels": [{"charges": "0/-1", "above_valence_band_eV": 2.26, "below_conduction_band_eV": 1.83}]}, "structure": {"cell": {"a": 8.768, "b": 11.472, "c": 15.015}, "sites": [["Ba", "8f", 0.25, 0.25, 0.25], ["Ba", "8h", 0, 0.2319, 0], ["Ca", "8i", 0, 0, 0.3291], ["Pd", "8g", 0.3257, 0, 0], ["Pd", "16n", 0.1584, 0, 0.1516], ["O", "16m", 0, 0.1175, 0.1947], ["O", "32p", 0.1875, 0.1171, 0.3986]], "relaxed_in": "r²SCAN", "starting_structure": "a measured one from the Crystallography Open Database"}, "ground_state": {"method": "r²SCAN", "program": "our DFT code", "energy_above_hull_meV_per_atom": 0, "magnetic_order": "none"}, "notes_on_the_results": {"notes": ["As the Fermi level rises through the gap, the defect's charge goes from 0 to −1. (0/−1) lies 2.26 eV above the valence-band top and 1.83 eV below the conduction-band bottom. No positive state was found to be stable in the gap (though the crossing (+1/0) lies only 0.26 eV inside the valence band).", "Counting from the valence-band top, the study from r²SCAN's energies, in HSE06's gap of 3.1 eV, has (+1/0) at 0.61 eV; (0/−1) at 1.47 eV. That puts (+1/0) 2.45 eV and (0/−1) 1.59 eV below HSE06's conduction-band bottom.", "At a charge of −1, it has 2 Pd at 2.00 Å, 1 Ca at 2.50 Å and 2 Ba at 2.78 Å, where O had 2 Pd at 2.04 Å, 1 Ca at 2.43 Å and 2 Ba at 2.79 Å. At a charge of 0, with one unpaired electron and 78% of the atoms' spin on one N, it has 2 Pd at 1.94 Å, 1 Ca at 2.54 Å and 2 Ba at 2.91 Å, where O had 2 Pd at 2.04 Å, 1 Ca at 2.43 Å and 2 Ba at 2.79 Å.", "At a charge of +1, DD-RSH-CAM leaves a force of 1.7 eV/Å, net of any in the perfect cell, on an atom of a localised state that misses being stable by 0.26 eV, so that state might gain up to some tenths of an eV by relaxing."]}, "run_times": {"this_property": ["Our DFT code, r²SCAN DFPT permittivity and Born charges with their ground state (24 atoms, 45 k-points, further k-points of its own for the field's response): 39 s on 16 vCPUs (AMD EPYC).", "Our DFT code, RPA@r²SCAN dielectric matrix at one q-point with its ground state (24 atoms, 2 k-points, 1,575 empty bands, 150 eV screening cutoff): 1.8 min on 16 vCPUs (Intel Xeon).", "Our DFT code, DD-RSH-CAM single point (24 atoms, 32 k-points): 2.8 min on 16 vCPUs (Intel Xeon).", "Our DFT code, DD-RSH-CAM's screened stand-in single point with band energies (24 atoms, 32 k-points, bands at 5 k-points): 7.0 min on 16 vCPUs (Intel Xeon).", "Our DFT code, r²SCAN single point (24 atoms, 32 k-points): 20 s on 4 vCPUs (Intel Xeon).", "Our DFT code, HSE06 single point with band energies (24 atoms, 32 k-points, bands at 5 k-points): 2.7 min on 16 vCPUs (AMD EPYC).", "Our DFT code, r²SCAN single point with band energies (24 atoms, 63 k-points, bands at 4 k-points): 27 s on 4 vCPUs (Intel Xeon).", "Our DFT code, r²SCAN DFPT Γ-point phonons, permittivity and Born charges with their ground state (24 atoms, 45 k-points, further k-points of its own for the field's response): 1.9 min on 16 vCPUs (AMD EPYC).", "Our DFT code, r²SCAN DFPT Γ-point phonons with their ground state (24 atoms, 189 k-points): 3.7 min on 16 vCPUs (AMD EPYC).", "pydefect, finite-size charge corrections, 16 runs: 2 to 3 s each on 4 vCPUs, summing to 36 s.", "Its runs, timed or not, include those on the perfect crystal, and the semilocal search for the defect's structures."]}}